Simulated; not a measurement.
{"formula": "Ba2RhNpS6", "space_group": "C2/m", "property": "effective masses", "method": {"name": "r²SCAN without spin–orbit coupling or phonons, as the bare bands' conductivity masses, averaged over each edge's carriers at 300 K", "program": "The DFT code and BoltzTraP2 26.3.1"}, "notes": ["A carrier's mass is the harmonic mean over directions.", "The distance to the next band is the least at one k-point, among the states within 0.1 eV of the edge.", "A density-of-states mass is that of one band with both spins which would hold as many carriers.", "The moments are held in their order, which a real crystal may have lost at 300 K. Another order, even of nearly the same energy, can halve or double a heavy mass.", "In reality an actinide's 5f bands are much changed by spin–orbit coupling and by correlation, which are left out, so the figures for any edge that is made of them are only a rough guide.", "Coordinates of k are in the reciprocal axes of the conventional cell.", "The remaining notes are on the crystal's structure and ground state.", "A partly filled 5f shell has several states in r²SCAN, and a calculation can end in one that is up to 0.1 eV per atom above the lowest, with another gap and another ranking of the magnetic orders. An order of the 5f electrons can distort a crystal far more here than it really does: in our tests it strained a cubic one by 3.5%.", "The ground state's moments on neptunium are the spins alone, without the orbital moments that spin–orbit coupling brings. The real moments on neptunium, and their order, may be quite different, or they may vanish.", "r²SCAN puts the filled 5f levels of neptunium too high and the empty ones too low, so the real gap may be much wider than r²SCAN's.", "r²SCAN can choose the wrong magnetic order, or give one to a crystal that really has none."], "caution": "Some of these results are doubtful; see the notes after them.", "values": {"electron_mass_mₑ": 2.7, "electron_masses_by_direction_mₑ": {"at 2° from the normal to the bc plane": 1.5, "along b": 3.5, "at 2° from c": 6.4}, "electron_density_of_states_mass_mₑ": 2.8, "effective_density_of_conduction_states_at_300_K_per_cm3": 1.2e+20, "conduction_bottom_at": "near k = (0.61, 0, 0.07)", "distance_to_the_next_conduction_band_of_its_spin_eV": 0.02, "distance_to_the_conduction_bottom_of_the_other_spin_eV": 0.75, "hole_mass_mₑ": 4.4, "hole_masses_by_direction_mₑ": {"at 16° from [10−1]": 3.2, "along b": 3.8, "at 17° from [101]": 9.9}, "hole_density_of_states_mass_mₑ": 2.8, "effective_density_of_valence_states_at_300_K_per_cm3": 1.2e+20, "valence_top_at": "zone-boundary point k = (1, 0, −0.5)", "distance_to_the_next_valence_band_of_its_spin_eV": 0.0, "distance_to_the_valence_top_of_the_other_spin_eV": 0.23}, "structure": {"cell": {"a": 11.977, "b": 6.905, "c": 12.326, "beta": 106.52}, "sites": [["Ba", "4i", 0.1204, 0, 0.3899], ["Ba", "4i", 0.3089, 0, 0.8755], ["Rh", "2a", 0, 0, 0], ["Rh", "2d", 0, 0.5, 0.5], ["Np", "4i", 0.3949, 0, 0.2371], ["S", "4i", 0.1736, 0, 0.152], ["S", "4i", 0.3913, 0, 0.6377], ["S", "8j", 0.0774, 0.241, 0.9032], ["S", "8j", 0.1264, 0.2546, 0.6092]], "relaxed_in": "r²SCAN", "starting_structure": "a calculated one from the Alexandria database"}, "ground_state": {"method": "r²SCAN", "program": "dft", "energy_above_hull_meV_per_atom": 67, "magnetic_order": "ferromagnetic", "kind_of_order_is_decided_in_this_method": false}, "notes_on_the_results": {"notes": ["HSE06 puts the conduction bottom near k = (0.59, 0, 0.19), so the electrons' masses may differ from these.", "HSE06 puts the valence top at Γ, so the holes' masses may differ from these.", "The gap of these bands, 0.45 eV, is well under HSE06's, 0.99, so their edges may be other states than the real ones, or have other shapes.", "The remaining notes are on the crystal's structure and ground state.", "The crystal's relaxation began in space group R-3m with 20 atoms in the primitive cell, and didn't keep that symmetry."], "on_the_method": {"known_error": "We have no test on magnets or on bands as narrow as its holes', whose masses depend strongly on the functional, and whose real carriers often hop as small polarons."}}, "run_times": {"this_property": ["r²SCAN single point with band energies, 7 runs (20 atoms, 100 k-points, spin-polarised): from 1.7 min (bands at 1 k-point) to 4.2 min (bands at 265 k-points) on 16 vCPUs, summing to 20 min.", "BoltzTraP2, band interpolation and Boltzmann transport (20 atoms, 16 bands, 633 irreducible k-points): 19 s on 4 vCPUs (AMD EPYC).", "Together these used 5.3 vCPU-hours."]}}